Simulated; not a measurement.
{"series": "H and F at the O vacancy of amorphous InGaZnO₄ in a stack of amorphous SiO₂ on amorphous InGaZnO₄, by its depth at interface 1, amorphous InGaZnO₄ under amorphous SiO₂", "what_changes": "its depth, and with it the local bonds and strain, which differ from site to site", "about": "These values are gathered from the members' own records, and the series may have further members that aren't given here. A pair of members is compared in the methods that have both. The methods disagree on it if two put it in opposite orders, each by more than any stated margin, and it's otherwise too close to tell if one is within that margin. Signs are counted likewise. A percentage is null where the mean size is within the margin. Agreement between methods doesn't show that they're right.", "quantities": [{"quantity": "the binding energy against the free atoms or radicals, in eV, with the Fermi level at mid-gap in amorphous InGaZnO₄", "methods_and_checks": ["Plane-wave PAW DFT, with waves that fade out about a cutoff of 510 eV and end at 561, the one k-point (¼, ¼, ¼) and 0.01 eV of Gaussian smearing. The meta-GGA r²SCAN and the screened hybrid HSE06 each relaxed all the atoms, at a fixed lattice. The learned potential PET-MAD proposed the forms. Each defect is in its lowest held charge, and a group such as OH is whole unless a note says otherwise. A layer's band edges are calculated apart, in the same functional on a k-mesh, and lined up by the potential at its inner atoms. They are the bulk material's, and lack a thin layer's confinement, though a monolayer's are those of the lone sheet. A crystal's have r²SCAN's shift from spin–orbit coupling, which nothing else has, and a glass's lie in the tails of its bands. Against 10 measured activation energies of H₂'s reaction with dangling bonds and of the H's loss, with zero-point terms, HSE06 was 0.35 eV off on average (16% of their size). That missed our marks, but beat predicting no change between like cases. The others' mean misses were: HISS 0.36 eV (17%), r²SCAN 0.39 eV (18%). At the Si and Ge of a channel, its barriers counted from H₂ in the gas were on average 0.33 eV too low (21%), and its energies to free an H atom 0.48 eV too high (18%). Some of the measured barriers count from H₂ dissolved in the oxide, which could move that first error by 0.1 eV (6%) either way. Those are all in Si, SiGe, SiC or SiO₂, and no other material's, passivant's or step's energy was checked. r²SCAN's anharmonic X–H stretches were on average 2.6% from 12 measured ones, some of them on free surfaces. That failed our check, as it did no better between like cases than predicting no change. Against 10 measured levels of dangling bonds at Si and SiC under SiO₂, HSE06 was 0.58 eV off on average (28% of the gap). That failed our check, as it did no better between like cases than predicting no change. On Si its +1/0 levels were on average 0.31 eV too low (28%), and its 0/−1 levels 0.13 eV too high (12%). On SiC those of a C adatom over a second-layer C, which may not be the measured centre, were 2.01 eV too high (62%). Against 46 measured levels of main-group defects in bulk crystals, placed in the middle of such stacks' channels, HSE06 gave a value for 43, and was 0.13 eV off on average (7% of the gap). That missed our marks, but beat predicting no change between like cases. Against 24 measured levels of transition metals placed likewise, HSE06 was 0.18 eV off on average (13% of the gap). That passed our check. Against 9 measured levels in insulators, which are less surely assigned, HSE06 gave a value for 7, and was 0.54 eV off on average (8% of the insulator's calculated gap), mostly too low. That missed our marks, but beat predicting no change between like cases. Against 36 measured valence offsets at insulators, HSE06 was 0.73 eV off on average (36% of their size), mostly too low. That missed our marks, but beat predicting no change between like cases. HSE06's isotropic hyperfine couplings were a median of 22% from 9 measured ones. That missed our marks, but beat predicting no change between like cases. For amorphous SiO₂ on amorphous InGaZnO₄, the HSE06 barrier for holes from amorphous InGaZnO₄ into amorphous SiO₂, as a mean over its interfaces, is 0.81 eV (51%) under one laboratory's measurement."], "members": [{"member": "at a depth of 1.3 Å (O123, which was bonded to two In and one Ga)", "note": "At mid-gap HSE06 has the charge +2 when bare, and +2 with the passivant. Bare: In charge +1 the atoms ended in different forms in HSE06 and r²SCAN, so part of their difference is one of structure.", "HSE06": 7.83, "HISS": 8.01, "r²SCAN": 8.08}, {"member": "at a depth of 2.2 Å (O130, which was bonded to one Ga, one In and one Zn)", "note": "At mid-gap HSE06 has the charge +2 when bare, and +2 with the passivant.", "HSE06": 8.17, "HISS": 8.22, "r²SCAN": 8.62}, {"member": "at a depth of 3.3 Å (O178, which was bonded to two Zn, one Ga and one In)", "note": "At mid-gap HSE06 has the charge +2 when bare, and +2 with the passivant. Bare: In HSE06 these atoms have left their sites in the clean stack, by up to 3.6 Å: in charge 0, Ga11 and Zn41. The energies and levels of such a charge include that rearrangement. Bare: In charge +1 the atoms ended in different forms in HSE06 and r²SCAN, so part of their difference is one of structure. Bare: In HSE06's charge +2 and +1 the stack has rebonded well beyond the defect, and an atom over 5 Å away has moved by over 1 Å. Its energy and levels include that rearrangement.", "HSE06": 7.35, "HISS": 7.54, "r²SCAN": 7.7}, {"member": "at a depth of 6.4 Å (O231, which was bonded to one Ga, one In and one Zn)", "note": "At mid-gap HSE06 has the charge +2 when bare, and +2 with the passivant. Bare: In r²SCAN charge +2 lies 0.51 eV lower, by its relaxation alone, once the defect has moved to a site nearby, which isn't counted here. ", "HSE06": 8.19, "HISS": 8.42, "r²SCAN": 8.51}], "agreement": {"margin": 0.05, "all methods": {"on_each_member's_sign": {"agree": 4, "disagree": 0}, "on_each_pair's_order": {"agree": 5, "disagree": 1}}, "HISS against HSE06": {"on_each_member's_sign": {"agree": 4, "disagree": 0}, "on_each_pair's_order": {"agree": 5, "disagree": 0, "too_close_to_tell": 1}, "mean_difference": 0.163, "mean_absolute_difference_as_percent_of_the_mean_size": 2.1, "mean_absolute_difference_in_changes_between_members_as_percent_of_their_mean_size": 19.2}, "r²SCAN against HSE06": {"on_each_member's_sign": {"agree": 4, "disagree": 0}, "on_each_pair's_order": {"agree": 5, "disagree": 0, "too_close_to_tell": 1}, "mean_difference": 0.343, "mean_absolute_difference_as_percent_of_the_mean_size": 4.3, "mean_absolute_difference_in_changes_between_members_as_percent_of_their_mean_size": 22.0}}}, {"quantity": "the energy that passivation takes up, in eV, with atoms exchanged with their elements and the Fermi level at mid-gap in amorphous InGaZnO₄", "methods_and_checks": ["Plane-wave PAW DFT, with waves that fade out about a cutoff of 510 eV and end at 561, the one k-point (¼, ¼, ¼) and 0.01 eV of Gaussian smearing. The meta-GGA r²SCAN and the screened hybrid HSE06 each relaxed all the atoms, at a fixed lattice. The learned potential PET-MAD proposed the forms. Each defect is in its lowest held charge, and a group such as OH is whole unless a note says otherwise. A layer's band edges are calculated apart, in the same functional on a k-mesh, and lined up by the potential at its inner atoms. They are the bulk material's, and lack a thin layer's confinement, though a monolayer's are those of the lone sheet. A crystal's have r²SCAN's shift from spin–orbit coupling, which nothing else has, and a glass's lie in the tails of its bands. Against 10 measured activation energies of H₂'s reaction with dangling bonds and of the H's loss, with zero-point terms, HSE06 was 0.35 eV off on average (16% of their size). That missed our marks, but beat predicting no change between like cases. The others' mean misses were: HISS 0.36 eV (17%), r²SCAN 0.39 eV (18%). At the Si and Ge of a channel, its barriers counted from H₂ in the gas were on average 0.33 eV too low (21%), and its energies to free an H atom 0.48 eV too high (18%). Some of the measured barriers count from H₂ dissolved in the oxide, which could move that first error by 0.1 eV (6%) either way. Those are all in Si, SiGe, SiC or SiO₂, and no other material's, passivant's or step's energy was checked. r²SCAN's anharmonic X–H stretches were on average 2.6% from 12 measured ones, some of them on free surfaces. That failed our check, as it did no better between like cases than predicting no change. Against 10 measured levels of dangling bonds at Si and SiC under SiO₂, HSE06 was 0.58 eV off on average (28% of the gap). That failed our check, as it did no better between like cases than predicting no change. On Si its +1/0 levels were on average 0.31 eV too low (28%), and its 0/−1 levels 0.13 eV too high (12%). On SiC those of a C adatom over a second-layer C, which may not be the measured centre, were 2.01 eV too high (62%). Against 46 measured levels of main-group defects in bulk crystals, placed in the middle of such stacks' channels, HSE06 gave a value for 43, and was 0.13 eV off on average (7% of the gap). That missed our marks, but beat predicting no change between like cases. Against 24 measured levels of transition metals placed likewise, HSE06 was 0.18 eV off on average (13% of the gap). That passed our check. Against 9 measured levels in insulators, which are less surely assigned, HSE06 gave a value for 7, and was 0.54 eV off on average (8% of the insulator's calculated gap), mostly too low. That missed our marks, but beat predicting no change between like cases. Against 36 measured valence offsets at insulators, HSE06 was 0.73 eV off on average (36% of their size), mostly too low. That missed our marks, but beat predicting no change between like cases. HSE06's isotropic hyperfine couplings were a median of 22% from 9 measured ones. That missed our marks, but beat predicting no change between like cases. For amorphous SiO₂ on amorphous InGaZnO₄, the HSE06 barrier for holes from amorphous InGaZnO₄ into amorphous SiO₂, as a mean over its interfaces, is 0.81 eV (51%) under one laboratory's measurement."], "members": [{"member": "at a depth of 1.3 Å (O123, which was bonded to two In and one Ga)", "note": "At mid-gap HSE06 has the charge +2 when bare, and +2 with the passivant. Bare: In charge +1 the atoms ended in different forms in HSE06 and r²SCAN, so part of their difference is one of structure.", "HSE06": -4.78, "HISS": -5.1, "r²SCAN": -4.89}, {"member": "at a depth of 2.2 Å (O130, which was bonded to one Ga, one In and one Zn)", "note": "At mid-gap HSE06 has the charge +2 when bare, and +2 with the passivant.", "HSE06": -5.13, "HISS": -5.31, "r²SCAN": -5.43}, {"member": "at a depth of 3.3 Å (O178, which was bonded to two Zn, one Ga and one In)", "note": "At mid-gap HSE06 has the charge +2 when bare, and +2 with the passivant. Bare: In HSE06 these atoms have left their sites in the clean stack, by up to 3.6 Å: in charge 0, Ga11 and Zn41. The energies and levels of such a charge include that rearrangement. Bare: In charge +1 the atoms ended in different forms in HSE06 and r²SCAN, so part of their difference is one of structure. Bare: In HSE06's charge +2 and +1 the stack has rebonded well beyond the defect, and an atom over 5 Å away has moved by over 1 Å. Its energy and levels include that rearrangement.", "HSE06": -4.31, "HISS": -4.63, "r²SCAN": -4.51}, {"member": "at a depth of 6.4 Å (O231, which was bonded to one Ga, one In and one Zn)", "note": "At mid-gap HSE06 has the charge +2 when bare, and +2 with the passivant. Bare: In r²SCAN charge +2 lies 0.51 eV lower, by its relaxation alone, once the defect has moved to a site nearby, which isn't counted here. ", "HSE06": -5.15, "HISS": -5.51, "r²SCAN": -5.32}], "agreement": {"margin": 0.05, "all methods": {"on_each_member's_sign": {"agree": 4, "disagree": 0}, "on_each_pair's_order": {"agree": 5, "disagree": 1}}, "HISS against HSE06": {"on_each_member's_sign": {"agree": 4, "disagree": 0}, "on_each_pair's_order": {"agree": 5, "disagree": 0, "too_close_to_tell": 1}, "mean_difference": -0.295, "mean_absolute_difference_as_percent_of_the_mean_size": 6.1, "mean_absolute_difference_in_changes_between_members_as_percent_of_their_mean_size": 18.8}, "r²SCAN against HSE06": {"on_each_member's_sign": {"agree": 4, "disagree": 0}, "on_each_pair's_order": {"agree": 5, "disagree": 0, "too_close_to_tell": 1}, "mean_difference": -0.195, "mean_absolute_difference_as_percent_of_the_mean_size": 4.0, "mean_absolute_difference_in_changes_between_members_as_percent_of_their_mean_size": 20.9}}}]}